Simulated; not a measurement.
{"formula": "CaSc2TiO6", "space_group": "R3", "property": "point defect", "of": {"defect": "Nb on Ti's site"}, "method": {"name": "r²SCAN supercell at one k-point, searched from several starting structures in PBEsol, relaxed in VASP, given its energies by single points in our DFT code, corrected for its size, and set against HSE06's band edges", "program": "VASP 6.6.1 for the supercells' structures, with our DFT code for their energies, our DFT code for the band edges and the permittivity, and pydefect 0.10.1 for the correction", "known_error": "Twenty donors' levels were 0.15 eV from measured ones on average, but the seven deeper than 0.1 eV were 0.4 off and the worst 1.4; formation energies were 0.5 eV off for Schottky and Frenkel pairs, nearly all in halides, and a like calculation of neutral oxygen vacancies was 0.8 eV off. All those tests but the oxygen vacancies' had VASP's energies for the supercells, and not our DFT code's. The cells weren't relaxed again in our DFT code, which would usually change the energies only slightly. A capture's relaxation and emission peak are more sensitive to that."}, "notes": ["Charges from +1 to −1 were calculated, in a supercell of 60 atoms whose images lie 9.5 Å apart. There, at one mean-value k-point, away from Γ, VASP relaxed ten defect structures with PBEsol, and then, with r²SCAN, the best at each charge that the defect held. A relaxation stops, often at its first step in the second functional, once it is predicted to gain under 4 meV more in the first or 8 meV in the second, and that gain is counted. One that runs out of steps may have up to 50 meV left. The size correction (after Kumagai and Oba) uses a static permittivity of 21 to 22 by axis.", "The remaining notes are on the crystal's structure and ground state.", "In a wide-gap oxide of Ti, V, Nb, Ta, Mo or W, the gap in r²SCAN is typically 0 to 15% below the measured edge of absorption, by our tests."], "caution": "Some of these results are doubtful; see the notes after them.", "values": {"host_band_gap_eV": 5.21, "stable_charges": [1, 0], "further_charges_may_be_stable": true, "transition_levels": [{"charges": "+1/0", "above_valence_band_eV": 4.41, "below_conduction_band_eV": 0.79}], "formation_energy_with_fermi_level_at_valence_band_top_eV": {"+1": -3.8, "0": 0.61, "-1": 6.64}, "formation_energy_with_fermi_level_in_mid_gap_eV": -1.2, "growth_for_these_energies": {"favours_the_defect": "most", "chemical_potentials_from_elements_at_0_K_eV": {"Nb": -0.96, "Ti": -2.53}, "in_equilibrium_with": ["the phases into which the crystal would decompose, in its place", "solid Sc₂O₃ from the Materials Project", "solid CaTiO₃ from the Materials Project", "solid Ca₂Nb₂O₇ from the Materials Project", "solid CaNb₂O₄ from the Materials Project", "solid Ca₂ScNbO₆ from the Materials Project"]}, "unpaired_electrons": {"+1": 0, "0": 1}, "capture_of_a_carrier": {"charge_before": 0, "captures": "hole", "zero_phonon_line_eV": 4.41, "relaxation_energy_eV": 0.92, "mean_phonon_energy_meV": 77, "huang_rhys_factor": 11.9, "classical_barrier_to_nonradiative_capture_eV": 3.32, "emission_peak_if_radiative_eV": 3.49, "emission_width_at_300_K_eV": 0.66}}, "structure": {"cell": {"a": 5.356, "c": 14.302}, "sites": [["Ca", "3a", 0, 0, 0], ["Sc", "3a", 0, 0, 0.2195], ["Sc", "3a", 0, 0, 0.7236], ["Ti", "3a", 0, 0, 0.5177], ["O", "9b", 0.0182, 0.3345, 0.1246], ["O", "9b", 0.0786, 0.7088, 0.2828]], "relaxed_in": "r²SCAN", "starting_structure": "a calculated one from the Alexandria database"}, "ground_state": {"method": "r²SCAN", "program": "our DFT code", "energy_above_hull_meV_per_atom": 74, "magnetic_order": "none"}, "notes_on_the_results": {"notes": ["Aligned by the mean electrostatic potential, HSE06's valence-band top lies 0.70 eV below r²SCAN's, and its conduction-band bottom 0.61 eV above r²SCAN's, whose gap is 3.90 eV with the supercell's settings. Unless it is said below, a deep level stays put while those edges move, so its depth changes by that edge's shift.", "The formation energies and levels are from single points in our DFT code with r²SCAN, at the same k-point, on the structures that VASP relaxed: the perfect cell's and the defect's at charges of +1, 0 and −1. The elements' energies are our DFT code's too, as the chemical potentials are. The structures, the spins, the orbitals that decide which states count and the relaxation that follows a capture are VASP's. So are r²SCAN's own gap and band edges above, and the energy by which the perfect crystal traps a carrier, which therefore compares only roughly with the energies here.", "At a charge of +1, it has 6 O at 1.97 to 2.08 Å, where Ti had 6 O at 1.93 to 2.05 Å. At a charge of 0, with one unpaired electron and 76% of the atoms' spin on one Nb, it has 6 O at 1.98 to 2.14 Å, where Ti had 6 O at 1.93 to 2.05 Å.", "These energies put the crystal 74 meV per atom above its competing phases of other formulas, so it is taken as level with them, which narrows the chemical potentials' range or fixes them.", "At a charge of 0 the defect can capture a hole from the valence-band top, which frees 4.41 eV. The atoms then move, by 1.1 amu^½ Å in mass-weighted distance, and give 0.92 eV to phonons, so the emission peaks at 3.49 eV. Of that relaxation, 0.37 eV is the correction for the cell's size, mostly for the ions' polarisation beyond it. The motion and its forces are only those within the cell. By the forces that set off that motion, the phonons' mean energy is 77 meV, and so the Huang–Rhys factor is 12. That makes the band 0.63 eV wide at half its height in the cold, and 0.66 eV at 300 K. The two states' parabolas cross 3.3 eV up, which is the classical barrier to capture without light. Any error in HSE06's gap passes into these energies. Stiff modes rule the phonons' mean energy, so the Huang–Rhys factor is a lower bound. This isn't the light of a transition within Nb's own d or f shells, which wasn't calculated. The hole is taken from its band's edge, though by this method it first traps itself in this crystal, by 0.67 eV, which would lower the zero-phonon line by as much. In our tests in GaN, this method's emission peaks were 0.15 to 0.9 eV too low.", "Where Nb has a partly filled d or f shell, its levels are less sure, since r²SCAN misplaces such a shell. At a charge of −1 the extra electrons spread widely from each of the search's usual starting structures that settled in PBEsol, whose conduction band lies too low. A DX centre isn't ruled out.", "O₂ is taken as no richer than at 1000 K and 1 bar, and all else is at 0 K. With the Fermi level less than 3.80 eV above the valence-band top its energy is below zero, so it would form until it had pushed the Fermi level back. No growth is in equilibrium with so unstable a crystal. Its own atoms' chemical potentials are on average 0.07 eV higher than those that are used, and one element's may be many times that, which would shift the formation energies, but not the levels.", "At a charge of −1, where it isn't stable, the last carriers may be the band's own, which only so small a cell holds near the defect. Only the nearest neighbours are listed, so longer bonds may be left out. In such a compound of Ti, HSE06's gap may be too wide as well as too narrow, and the levels' depths err with it. The edges' error also passes into the formation energies of charged states, and of those with a shallow or localised carrier."]}, "run_times": {"this_property": ["Our DFT code, r²SCAN single point (10 atoms, 98 k-points): 8 s on 4 vCPUs (Intel Xeon).", "Our DFT code, HSE06 single point with band energies (10 atoms, 50 k-points, bands at 3 k-points): 33 s on 16 vCPUs (AMD EPYC).", "Our DFT code, r²SCAN single point with band energies (10 atoms, 196 k-points, bands at 4 k-points): 16 s on 4 vCPUs (AMD EPYC).", "Our DFT code, r²SCAN DFPT Γ-point phonons, permittivity and Born charges with their ground state (10 atoms, 98 k-points, further k-points of its own for the field's response): 20 s on 16 vCPUs (AMD EPYC).", "pydefect, finite-size charge corrections, 12 runs: 2 s each on 4 vCPUs (AMD EPYC), summing to 24 s.", "Our DFT code, r²SCAN single point, 4 runs (60 atoms, 1 k-point): from 12 s (charged cell) to 59 s (spin-polarised) on 4 vCPUs (Intel Xeon), summing to 1.9 min.", "Its runs, timed or not, include those on the perfect crystal, and any on an element, but not those behind its hull of competing phases."]}}